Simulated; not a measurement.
{"formula": "MgV5O10", "space_group": "P1", "property": "piezoelectric response", "method": {"name": "r²SCAN+U (U = 1 eV on V), from the Berry phases and stresses of strained cells, the Born charges and the vibrations at Γ, at 0 K, with those charges from Berry phases, and with the electronic permittivity in HSE06, in its magnetic order", "program": "dft", "known_error": "In our tests of r²SCAN on three crystals like wurtzite, d₃₃ was 2 to 20% from the measured one, and a soft crystal's coefficients, or those whose electrons' and atoms' parts largely cancel, can be much further off; none of those tests was on a magnet."}, "notes": ["Perturbation theory here doesn't take r²SCAN with spin, so the electronic permittivity, on which k² and g rest in part, is HSE06's. In our tests HSE06's electronic permittivity was 5% below the measured one in MnO, and 7 to 25% below PBEsol+U's in four oxides.", "The coefficients are the independent ones of one domain, in Voigt's notation, with x along a and y in the plane of a and b. e is for a held strain, and d for a free crystal. Both change sign in the inverted crystal.", "The remaining notes are on the crystal's structure and ground state.", "In our tests on oxides, the gap in r²SCAN with a U missed measured ones by 0.5 eV on average, and was about as often too wide as too narrow.", "r²SCAN+U can choose the wrong magnetic order, or give one to a crystal that really has none."], "values": {"largest_longitudinal_e_C_per_m2": 0.94, "largest_longitudinal_d_pC_per_N": 4.0, "largest_shear_d_pC_per_N": 6.4, "size_of_hydrostatic_d_pC_per_N": 4.3, "largest_longitudinal_g_mV_m_per_N": 22.6, "largest_thickness_coupling_k2_percent": 2.0, "largest_shear_thickness_coupling_k2_percent": 2.0, "largest_clamped_film_e31f_C_per_m2": 0.65, "largest_harvesting_figure_GPa": 2.8, "e_C_per_m2": {"e11": -0.04, "e12": 0.52, "e13": 0.27, "e14": 0.05, "e15": -0.42, "e16": -0.14, "e21": 0.37, "e22": 0.64, "e23": 0.33, "e24": -0.17, "e25": 0.02, "e26": 0.21, "e31": -0.31, "e32": -0.44, "e33": -0.57, "e34": -0.08, "e35": 0.22, "e36": 0.27}, "d_pC_per_N": {"d11": -1.3, "d12": 2.0, "d13": 0.3, "d14": -0.8, "d15": -5.1, "d16": -1.6, "d21": 1.2, "d22": 2.6, "d23": -0.3, "d24": -1.3, "d25": 0.0, "d26": 4.1, "d31": -0.3, "d32": -0.4, "d33": -1.5, "d34": -0.2, "d35": 2.6, "d36": 3.0}}, "structure": {"cell": {"a": 5.267, "b": 5.523, "c": 7.22, "alpha": 78.64, "beta": 69.79, "gamma": 62.59}, "sites": [["Mg", "1a", 0, 0, 0], ["V", "1a", 0.1408, 0.5162, 0.8215], ["V", "1a", 0.4001, 0.0612, 0.2261], ["V", "1a", 0.5473, 0.557, 0.0556], ["V", "1a", 0.7141, 0.5426, 0.6037], ["V", "1a", 0.832, 0.0342, 0.4527], ["O", "1a", 0.0336, 0.2451, 0.4356], ["O", "1a", 0.2005, 0.8476, 0.2256], ["O", "1a", 0.3011, 0.2998, 0.0416], ["O", "1a", 0.3668, 0.7194, 0.8391], ["O", "1a", 0.5135, 0.3274, 0.625], ["O", "1a", 0.6008, 0.816, 0.4351], ["O", "1a", 0.6705, 0.2284, 0.2254], ["O", "1a", 0.7626, 0.771, 0.0335], ["O", "1a", 0.9016, 0.3361, 0.8277], ["O", "1a", 0.9427, 0.7607, 0.6206]], "relaxed_in": "r²SCAN+U (U = 1 eV on V)", "starting_structure": "a calculated one from the Materials Project"}, "ground_state": {"method": "r²SCAN+U", "program": "dft", "energy_above_hull_meV_per_atom": 68, "magnetic_order": "ferromagnetic"}, "notes_on_the_results": {"notes": ["Elastic constants, with the atoms free and no field: C₁₁ = 220, C₁₂ = 88.0, C₁₃ = 90.1, C₂₂ = 263, C₂₃ = 145, C₃₃ = 293, C₄₄ = 88.1, C₅₅ = 82.1 and C₆₆ = 71.8 GPa, among others.", "The longitudinal e is largest in size along (x, y, z) = (−0.32, −0.87, 0.37), at −0.94 C/m². Of that, +0.05 comes from the electrons with the atoms held, and −0.99 from the atoms' shifts.", "A plate's most nearly longitudinal thickness vibration has a coupling k² of up to 2.0%, with the plate's normal along (x, y, z) = (0.45, 0.87, −0.19). Along it, the static permittivity with the cell held is 20.2, and the stiffness against stretching is 219 GPa. A shear thickness vibration's k² is up to 2.0%, with the normal along (x, y, z) = (−0.98, 0.15, 0.15). Its motion is along (x, y, z) = (0.27, 0.31, 0.91), with an e of 0.52 C/m² in size and a stiffness at zero field of 88.2 GPa. The static permittivity along that normal is 17.3.", "In a film that its substrate holds in the plane, the transverse coefficient e₃₁,f, which is the charge on its faces for a stretch in the plane, is up to 0.65 C/m² in size, with the film's normal along (x, y, z) = (0.96, 0.29, 0.00). With that normal, e₃₁,f is +0.65 C/m² for a stretch along (x, y, z) = (−0.28, 0.93, 0.23), against +0.31 for one across that. Of the +0.65, +0.07 comes from the electrons with the atoms held, and +0.58 from the atoms' shifts. The harvesting figure e₃₁,f²/ε is up to 2.8 GPa, with the normal along (x, y, z) = (0.97, 0.23, 0.11), where e₃₁,f is 0.64 C/m² in size and the film's relative permittivity is 16.6.", "In size, the largest longitudinal d is 4.0 pC/N, along (x, y, z) = (0.38, 0.91, −0.15). The largest voltage coefficient g of a plate with electrodes on its faces, which is d over the free crystal's permittivity, both along its normal, is 22.6 mV m/N, along (x, y, z) = (0.37, 0.93, −0.05). The largest shear coefficient of any cut is 6.4 pC/N in size, with the field along (x, y, z) = (−0.96, 0.18, 0.20), and the shear in a plane that contains the field. The hydrostatic coefficient, which is the polarisation that an equal pressure on all sides gives, is 4.3 pC/N in size.", "For comparison, the crystal was relaxed again and calculated wholly in PBEsol, with a U of 2.4 eV on V. Its volume there is 0.6% smaller. Its gap on the k-mesh is then 0.59 eV. That gives a largest longitudinal e of 0.93 C/m² and d of 3.5 pC/N. That relaxation, and any run in PBEsol with phonons or Berry phases, count in this record's times, but not in its values."]}, "run_times": {"this_property": ["r²SCAN+U finite-difference Γ-point phonons with their ground state (16 atoms, 245 k-points, spin-polarised): 41 min on 16 vCPUs (AMD EPYC).", "r²SCAN+U single point with Berry-phase polarisation, 110 runs (16 atoms, spin-polarised): from 36 s (245 k-points) to 2.1 min (504 k-points) on 16 vCPUs (AMD EPYC), summing to 99 min.", "HSE06 single point (16 atoms, 48 k-points, spin-polarised): 7.2 min on 16 vCPUs (AMD EPYC).", "HSE06 DFPT permittivity and Born charges with their ground state (16 atoms, 48 k-points, further k-points of its own for the field's response, spin-polarised): 7.1 min on 32 vCPUs (AMD EPYC).", "PBEsol+U single point, 4 runs (16 atoms, spin-polarised): from 11 s (32 k-points, light settings) to 18 s (60 k-points) on 4 vCPUs, summing to 62 s.", "PBEsol+U single point, 2 runs (16 atoms, spin-polarised): 28 s (245 k-points) and 32 s (256 k-points) on 16 vCPUs (AMD EPYC).", "PBEsol+U search for the lowest filling of the orbitals, 2 runs (16 atoms, 18 k-points, spin-polarised, light settings): 8 s to 2.2 min each on 4 vCPUs (Intel Xeon).", "PBEsol+U relaxation (16 atoms, 120 k-points, spin-polarised, 7 steps): 2.3 min on 16 vCPUs (AMD EPYC).", "PBEsol+U single point with band energies (16 atoms, 245 k-points, bands at 388 k-points, spin-polarised): 5 s on one H100 GPU.", "PBEsol+U single point with band energies, 2 runs (16 atoms, 245 k-points, spin-polarised): 69 s (bands at 15 k-points) and 2.2 min (bands at 53 k-points) on 4 vCPUs (Intel Xeon 6975P-C).", "PBEsol+U DFPT Γ-point phonons, permittivity and Born charges with their ground state (16 atoms, 245 k-points, further k-points of its own for the field's response, spin-polarised): 9.4 min on 16 vCPUs (AMD EPYC).", "PBEsol+U single point with Berry-phase polarisation, 13 runs (16 atoms, 504 k-points, spin-polarised): 71 s to 1.9 min each on 16 vCPUs (AMD EPYC), summing to 18 min.", "Together these used 52 vCPU-hours and 5 s of an H100."]}}